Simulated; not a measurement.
{"formula": "Y3Pt2Zn9", "space_group": "Immm", "property": "Bader charges", "method": {"name": "r²SCAN, with Bader's analysis of the density", "program": "our DFT code", "known_error": "In our tests on over 100 crystals, our DFT code's and VASP's mean charges of an element differed by 0.01 e in the median, and by about 0.3 e at most, in perchlorates, where our DFT code's match a calculation with all the electrons."}, "notes": ["Sites are numbered by element in the order of the structure's list, and are given only where an element's atoms differ by 0.05 e or more.", "A Bader charge is not an oxidation state: in a salt it's usually smaller, and in an alloy it also counts how the atoms share the space.", "Our own script averages the atoms' charges, and gives any maximum of the density on a bond between two like atoms of a non-metal or metalloid to those atoms.", "Electrons between the atoms, as in an electride, count as an atom's unless the density has a maximum there.", "The values leave out spin–orbit coupling."], "structure": {"cell": {"a": 4.225, "b": 8.858, "c": 12.977}, "sites": [["Y", "2a", 0, 0, 0], ["Y", "4i", 0, 0, 0.31], ["Pt", "4h", 0, 0.2087, 0.5], ["Zn", "2d", 0.5, 0, 0.5], ["Zn", "8l", 0, 0.2794, 0.1288], ["Zn", "8l", 0, 0.3594, 0.3278]], "relaxed_in": "r²SCAN", "starting_structure": "a calculated one from the Alexandria database"}, "values": {"mean_charges_e": {"Y": 1.69, "Pt": -1.37, "Zn": -0.26}, "charges_of_unlike_sites_e": {"Y1": 1.73, "Y2": 1.67, "Zn1": 0.07, "Zn2": -0.25, "Zn3": -0.35}, "mean_basin_volumes_Å3": {"Y": 15.6, "Pt": 24.0, "Zn": 16.5}}, "ground_state": {"method": "r²SCAN", "program": "our DFT code", "energy_above_hull_meV_per_atom": 39, "magnetic_order": "none"}, "run_times": {"this_property": ["Our DFT code, r²SCAN single point with Bader charges (14 atoms, 400 k-points): 18 s on 16 vCPUs (AMD EPYC)."]}}